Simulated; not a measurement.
{"formula": "SrScIn4O8", "space_group": "R3m", "property": "plasma frequency and Fermi velocity", "method": {"name": "r²SCAN", "program": "The DFT code and BoltzTraP2 26.3.1", "known_error": "In our tests on 28 metals, its plasma frequencies missed the measured ones by 13% in the median and were mostly too high, most of all in the magnets Fe and FeSn, at 1.7 and 2.6 times the measured."}, "notes": ["BoltzTraP2 interpolated the bands from 111 irreducible k-points. The sums over the Fermi surface are at 300 K, without spin–orbit coupling. The plasma frequency is Drude's, unscreened. All electrons are taken to have one mean free path λ, which isn't calculated. Correlations that make electrons heavier are left out."], "structure": {"cell": {"a": 6.628, "c": 16.028}, "sites": [["Sr", "3a", 0, 0, 0], ["Sc", "3a", 0, 0, 0.3729], ["In", "3a", 0, 0, 0.752], ["In", "9b", 0.1655, 0.8345, 0.2101], ["O", "3a", 0, 0, 0.1453], ["O", "3a", 0, 0, 0.6145], ["O", "9b", 0.1504, 0.8496, 0.4628], ["O", "9b", 0.1937, 0.8063, 0.9575]], "relaxed_in": "r²SCAN", "starting_structure": "a calculated one from the Alexandria database"}, "values": {"plasma_frequency_eV": 2.26, "rms_fermi_velocity_1e5_m_per_s": 4.71, "resistivity_times_mean_free_path_1e-16_ohm_m2": 47.0, "lowest_plasma_frequency_eV": 2.24, "highest_plasma_frequency_eV": 2.29, "resistivity_times_mean_free_path_along_best_axis_1e-16_ohm_m2": 45.6, "resistivity_times_mean_free_path_along_worst_axis_1e-16_ohm_m2": 47.7}, "ground_state": {"method": "r²SCAN", "program": "dft", "energy_above_hull_meV_per_atom": 116, "magnetic_order": "none"}, "notes_on_the_results": {"notes": ["The plasma frequency is 2.24 eV in the ab plane and 2.29 along c, with a root mean square of 2.26. On their own k-mesh, these sums have 0.13 states per eV and atom at the Fermi level.", "The resistivity times λ is 47.7 × 10⁻¹⁶ Ω m² in the ab plane and 45.6 along c, with a harmonic mean of 47.0.", "The remaining notes are on the crystal's structure and ground state.", "The ground state's Fermi level lies about 2.0 eV above a gap of about 1.4 eV, with 1 electron between them for every 14 atoms, and about 0.5 eV below a gap of about 0.7 eV, with 1 hole between them for every 14 atoms."]}, "run_times": {"this_property": ["r²SCAN single point with band energies (14 atoms, 6×6×6 k-mesh, bands at 44 k-points): 24 s on 4 vCPUs (AMD EPYC).", "r²SCAN single point with band energies, 2 runs (14 atoms, 6×6×6 k-mesh): 13 s (bands at 111 k-points) and 30 s (bands at 320 k-points) on 16 vCPUs (AMD EPYC).", "BoltzTraP2, band interpolation and Boltzmann transport, 2 runs (14 atoms, 1 band): 2 s (44 irreducible k-points) and 2 s (111 irreducible k-points) on 4 vCPUs (AMD EPYC).", "Together these used 13 vCPU-minutes."]}}